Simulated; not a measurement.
{"formula": "LaIrF6", "space_group": "P-31c", "property": "refractive index and optical absorption", "method": {"name": "r²SCAN with spin–orbit coupling, by independent particles, with the shift that would give HSE06's gap without the coupling, and without excitons, local fields or phonons", "program": "dft", "known_error": "In our tests it missed 15 measured gaps of compounds of Tl, Pb or Bi by 0.4 eV on average, mostly too low, and eight refractive indices were 4% too high."}, "notes": ["Each transition is smeared by 0.1 eV, which limits how well an onset is placed.", "r²SCAN misplaces the f levels of La, so the transitions from or to them are unreliable.", "If this gap lies between the filled and the empty d levels of Ir, excitations within that shell can absorb light far below it.", "The onsets share the error of HSE06's gap. We have no test on such crystals, and in our tests on nine compounds of Pd, Pt or Ir without moments, none an oxide, fluoride or chloride, HSE06 missed the measured gap by 0.3 eV on average, either way.", "The remaining notes are on the crystal's structure and ground state.", "In our tests on compounds of Rh, Ir, Pd, Pt or Au with oxygen or a halogen, the gap in r²SCAN was typically 30 to 50% narrower than HSE06's, which may itself be too wide.", "With spin–orbit coupling a gap in r²SCAN is usually too narrow, so it needn't be nearer the real one than the gap without."], "structure": {"cell": {"a": 5.308, "c": 10.363}, "sites": [["La", "2c", "1/3", "2/3", 0.25], ["Ir", "2b", 0, 0, 0], ["F", "12i", -0.0108, 0.2949, 0.1174]], "relaxed_in": "r²SCAN", "starting_structure": "a calculated one from the Alexandria database"}, "values": {"refractive_index_at_long_wavelengths": 1.6, "electronic_permittivity": 2.55, "refractive_index_at_589_nm": 1.61, "refractive_index_at_589_nm_by_polarisation": {"across c": 1.6, "along c": 1.63}, "birefringence_at_long_wavelengths": 0.025, "birefringence_at_589_nm": 0.027, "abbe_number": 54, "onset_of_direct_absorption_at_1_per_μm_eV": 4.32, "onset_above_band_gap_eV": 0.01, "onset_of_direct_absorption_at_10_per_μm_eV": 7.29, "direct_absorption_at_589_nm_per_μm": 0, "efficiency_of_an_ideal_solar_cell_0.5_μm_thick_by_direct_absorption_percent": 0.0}, "ground_state": {"method": "r²SCAN", "program": "dft", "energy_above_hull_meV_per_atom": 92, "magnetic_order": "none"}, "notes_on_the_results": {"notes": ["Every transition is moved up by 1.63 eV, which without the coupling would make the least direct gap 4.63 eV, as in HSE06. The coupling narrows r²SCAN's least direct gap by 0.32 eV, to 2.69 eV, which the shift makes 4.31 eV. It narrows r²SCAN's band gap by 0.32 eV, and the same change turns the 4.63 eV in HSE06 into 4.31 eV.", "The polarisations' onsets lie close together: their spread, from where one reaches 1 per μm to where all do, is 0.01 eV.", "Up to 11 eV, the mean ε₂, smoothed by 0.1 eV, has 6 peaks, of which the lowest in energy and the most prominent are 0.42 at 5.3 eV, 0.72 at 7.4 eV, 2.6 at 9.5 eV and 5.1 at 10.2 eV.", "Without the coupling, by the same functional and shift, absorption would reach 1 per μm at 4.63 eV, which is at its band gap of 4.63 eV; the index at 589 nm would be 1.62; the Abbe number would be 54.2; a film's efficiency would be 0.0%."]}, "run_times": {"this_property": ["r²SCAN single point (16 atoms, 48 k-points): 7 s on 4 vCPUs (AMD EPYC).", "HSE06 single point with band energies (16 atoms, 48 k-points, bands at 4 k-points): 28 s on 16 vCPUs (AMD EPYC).", "r²SCAN+SOC single point with band energies (16 atoms, 48 k-points, with a search for the band edges over many further k-points): 12 s on 16 vCPUs (AMD EPYC).", "r²SCAN+SOC single point with independent-particle optics (16 atoms, 75 k-points, 4,800-point k-mesh for the optics, 314 bands): 11 min on 16 vCPUs (AMD EPYC).", "r²SCAN single point with independent-particle optics (16 atoms, 75 k-points, 4,800-point k-mesh for the optics, 157 bands): 78 s on 16 vCPUs (AMD EPYC).", "r²SCAN single point with independent-particle optics (16 atoms, 75 k-points, 157 bands, k·p interpolation between the k-points): 52 s on 4 vCPUs (AMD EPYC).", "Together these used 3.6 vCPU-hours."]}}